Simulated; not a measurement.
{"formula": "BaSrMgSbAs", "space_group": "Cmc2_1", "property": "effective masses", "method": {"name": "r²SCAN+rVV10 without spin–orbit coupling or phonons, as the bare bands' conductivity masses, averaged over each edge's carriers at 300 K", "program": "The DFT code and BoltzTraP2 26.3.1", "known_error": "In our tests against HSE06 with spin–orbit coupling, r²SCAN's mean masses were 8% off for the electrons of 12 semiconductors and 13% off for the holes of nine, which were mostly too light."}, "notes": ["A carrier's mass is the harmonic mean over directions.", "The distance to the next band is the least at one k-point, among the states within 0.1 eV of the edge.", "Spin–orbit coupling on its heavy atoms can change the masses markedly.", "Coordinates of k are in the reciprocal axes of the conventional cell.", "The remaining notes are on the crystal's structure and ground state.", "Without spin–orbit coupling, a narrow gap in r²SCAN+rVV10 of a compound of Sb, Te, Hg or Tl can be too wide as well as too narrow."], "caution": "Some of these results are doubtful; see the notes after them.", "structure": {"cell": {"a": 4.587, "b": 16.967, "c": 8.522}, "sites": [["Ba", "4a", 0, 0.0499, 0], ["Sr", "4a", 0, 0.2108, 0.3582], ["Mg", "4a", 0, 0.4008, 0.1473], ["Sb", "4a", 0, 0.4358, 0.8065], ["As", "4a", 0, 0.1755, 0.7173]], "relaxed_in": "r²SCAN+rVV10", "starting_structure": "a calculated one from the Open Quantum Materials Database"}, "values": {"electron_mass_mₑ": 0.43, "electron_masses_by_direction_mₑ": {"along a": 0.22, "along c": 0.74, "along b": 0.93}, "electron_density_of_states_mass_mₑ": 0.64, "effective_density_of_conduction_states_at_300_K_per_cm3": 1.3e+19, "conduction_bottom_at": "zone-boundary point k = (0, 1, 0)", "distance_to_the_next_conduction_band_eV": 0.43, "hole_mass_mₑ": 0.59, "hole_masses_by_direction_mₑ": {"along a": 0.25, "along c": 1.6, "along b": 2.3}, "hole_density_of_states_mass_mₑ": 0.85, "effective_density_of_valence_states_at_300_K_per_cm3": 2e+19, "valence_top_at": "Γ", "distance_to_the_next_valence_band_eV": 0.21}, "ground_state": {"method": "r²SCAN+rVV10", "program": "dft", "energy_above_hull_meV_per_atom": 50, "magnetic_order": "none"}, "notes_on_the_results": {"notes": ["HSE06 puts the conduction bottom at Γ, so the electrons' masses may differ from these."]}, "run_times": {"this_property": ["r²SCAN+rVV10 single point with band energies (10 atoms, 45 k-points, bands at 37 k-points): 29 s on 4 vCPUs (AMD EPYC).", "r²SCAN+rVV10 single point with band energies, 5 runs (10 atoms, 45 k-points): from 21 s (bands at 191 k-points) to 35 s (bands at 320 k-points) on 16 vCPUs (AMD EPYC), summing to 2.2 min.", "BoltzTraP2, band interpolation and Boltzmann transport (10 atoms, 5 bands, 575 irreducible k-points): 12 s on 4 vCPUs (Intel Xeon).", "Together these used 37 vCPU-minutes."]}}